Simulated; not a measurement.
{"formula": "CaLaCrTiO6", "space_group": "Pc", "property": "piezoelectric response", "method": {"name": "r²SCAN+U (U = 1 eV on Cr and 1.4 eV on Ti), from the Berry phases and stresses of strained cells, the Born charges and the vibrations at Γ, at 0 K, with those charges from Berry phases, and with the electronic permittivity in HSE06, in its magnetic order", "program": "dft", "known_error": "In our tests of r²SCAN on three crystals like wurtzite, d₃₃ was 2 to 20% from the measured one, and a soft crystal's coefficients, or those whose electrons' and atoms' parts largely cancel, can be much further off; none of those tests was on a magnet."}, "notes": ["Perturbation theory here doesn't take r²SCAN with spin, so the electronic permittivity, on which k² and g rest in part, is HSE06's. In our tests HSE06's electronic permittivity was 5% below the measured one in MnO, and 7 to 25% below PBEsol+U's in four oxides.", "The coefficients are the independent ones of one domain, in Voigt's notation, with x along a and y in the plane of a and b. e is for a held strain, and d for a free crystal. Both change sign in the inverted crystal.", "The remaining notes are on the crystal's structure and ground state.", "In our tests on oxides, the gap in r²SCAN with a U missed measured ones by 0.5 eV on average, and was about as often too wide as too narrow.", "r²SCAN+U can choose the wrong magnetic order, or give one to a crystal that really has none."], "values": {"largest_longitudinal_e_C_per_m2": 0.35, "largest_longitudinal_d_pC_per_N": 2.0, "largest_shear_d_pC_per_N": 2.8, "size_of_hydrostatic_d_pC_per_N": 0.4, "largest_longitudinal_g_mV_m_per_N": 8.2, "largest_thickness_coupling_k2_percent": 0.2, "largest_shear_thickness_coupling_k2_percent": 0.3, "largest_clamped_film_e31f_C_per_m2": 0.42, "largest_harvesting_figure_GPa": 0.74, "e_C_per_m2": {"e11": 0.27, "e12": -0.17, "e13": -0.2, "e15": -0.2, "e24": 0.09, "e26": 0.01, "e31": -0.11, "e32": 0.12, "e33": 0.09, "e35": 0.0}, "d_pC_per_N": {"d11": 1.6, "d12": -0.9, "d13": -0.9, "d15": -2.0, "d24": 0.9, "d26": 0.1, "d31": -0.7, "d32": 0.6, "d33": 0.4, "d35": 0.0}, "elastic_constants_GPa": {"C11": 329, "C12": 136, "C13": 130, "C22": 304, "C23": 111, "C33": 335, "C44": 110, "C55": 104, "C66": 106, "C15": 2.4, "C25": 3.6, "C35": -6.1, "C46": 2.2}}, "structure": {"cell": {"a": 5.449, "b": 5.483, "c": 9.446, "beta": 125.23}, "sites": [["Ca", "2a", 0, 0.2113, 0], ["La", "2a", 0.4877, 0.2764, 0.5009], ["Cr", "2a", 0.7414, 0.2509, 0.2499], ["Ti", "2a", 0.2432, 0.25, 0.7515], ["O", "2a", 0.0602, 0.0304, 0.2857], ["O", "2a", 0.4128, 0.4658, 0.2102], ["O", "2a", 0.4869, 0.0322, 0.7157], ["O", "2a", 0.5663, 0.2625, 0.9985], ["O", "2a", 0.9279, 0.2328, 0.502], ["O", "2a", 0.9963, 0.4611, 0.7896]], "relaxed_in": "r²SCAN+U (U = 1 eV on Cr and 1.4 eV on Ti)", "starting_structure": "a calculated one from the Materials Project"}, "ground_state": {"method": "r²SCAN+U", "program": "dft", "energy_above_hull_meV_per_atom": 2, "magnetic_order": "antiferromagnetic"}, "notes_on_the_results": {"notes": ["The longitudinal e is largest in size along (x, y, z) = (−0.95, 0.00, 0.30), at −0.35 C/m². Of that, +0.04 comes from the electrons with the atoms held, and −0.39 from the atoms' shifts, to which the vibration at 349 cm⁻¹ (71% O and 25% Ti, by kinetic energy) gives −0.31.", "A plate's most nearly longitudinal thickness vibration has a coupling k² of up to 0.2%, with the plate's normal along (x, y, z) = (−0.96, 0.00, 0.29). Along it, the static permittivity with the cell held is 27.4, and the stiffness against stretching is 328 GPa. A shear thickness vibration's k² is up to 0.3%, with the normal along (x, y, z) = (0.96, 0.00, 0.28). Its motion is along (x, y, z) = (−0.29, 0.00, 0.96), with an e of 0.27 C/m² in size and a stiffness at zero field of 99.4 GPa. The static permittivity along that normal is 26.9.", "In a film that its substrate holds in the plane, the transverse coefficient e₃₁,f, which is the charge on its faces for a stretch in the plane, is up to 0.42 C/m² in size, with the film's normal along (x, y, z) = (−0.95, 0.00, 0.30). With that normal, e₃₁,f is +0.42 C/m² for a stretch along (x, y, z) = (0.30, 0.00, 0.95), against +0.34 for one across that. Of the +0.42, −0.06 comes from the electrons with the atoms held, and +0.48 from the atoms' shifts, to which the vibration at 174 cm⁻¹ (48% La, 33% O and 10% Cr, by kinetic energy) gives +0.40. The harvesting figure e₃₁,f²/ε is up to 0.74 GPa, with the normal along (x, y, z) = (−0.96, 0.00, 0.30), where the film's relative permittivity is 27.5.", "In size, the largest longitudinal d is 2.0 pC/N, along (x, y, z) = (−0.95, 0.00, 0.30). The largest voltage coefficient g of a plate with electrodes on its faces, which is d over the free crystal's permittivity, both along its normal, is 8.2 mV m/N, along (x, y, z) = (−0.96, 0.00, 0.29). The largest shear coefficient of any cut is 2.8 pC/N in size, with the field along (x, y, z) = (0.96, 0.00, 0.28), and the shear in a plane that contains the field. The hydrostatic coefficient, which is the polarisation that an equal pressure on all sides gives, is 0.4 pC/N in size.", "For comparison, the crystal was relaxed again and calculated wholly in PBEsol, with a U of 2.8 eV on Cr. Its volume there is 1.7% smaller. Its gap on the k-mesh is then 2.08 eV. That gives a largest longitudinal e of 0.39 C/m² and d of 2.4 pC/N. That relaxation, and any run in PBEsol with phonons or Berry phases, count in this record's times, but not in its values."]}, "run_times": {"this_property": ["r²SCAN+U finite-difference Γ-point phonons with their ground state (20 atoms, 72 k-points, spin-polarised): 17 min on 16 vCPUs (AMD EPYC).", "r²SCAN+U single point with Berry-phase polarisation, 30 runs (20 atoms, spin-polarised): from 27 s (144 k-points) to 80 s (100 k-points) on 16 vCPUs, summing to 22 min.", "r²SCAN+U single point with Berry-phase polarisation, 31 runs (20 atoms, 144 k-points, spin-polarised): 76 s to 5.1 min each on 4 vCPUs, summing to 75 min.", "r²SCAN+U single point with Berry-phase polarisation, 9 runs (20 atoms, 144 k-points, spin-polarised): 5 s each on one H100 GPU, summing to 43 s.", "HSE06 single point (20 atoms, 24 k-points, spin-polarised): 58 s on 16 vCPUs (AMD EPYC).", "HSE06 DFPT permittivity and Born charges with their ground state (20 atoms, 24 k-points, further k-points of its own for the field's response, spin-polarised): 7.4 min on 32 vCPUs (AMD EPYC).", "PBEsol+U single point, 2 runs (20 atoms, spin-polarised): 41 s (36 k-points) and 82 s (200 k-points) on 4 vCPUs.", "PBEsol+U relaxation (20 atoms, 36 k-points, spin-polarised, 6 steps): 37 s on 4 vCPUs (AMD EPYC 9R45).", "PBEsol+U single point with band energies, 2 runs (20 atoms, 200 k-points, spin-polarised): 3.1 min (bands at 51 k-points) and 4.4 min (bands at 153 k-points) on 4 vCPUs (Intel Xeon 6975P-C).", "PBEsol+U single point with band energies (20 atoms, 200 k-points, bands at 15 k-points, spin-polarised): 38 s on 16 vCPUs (AMD EPYC).", "PBEsol+U DFPT Γ-point phonons, permittivity and Born charges with their ground state (20 atoms, 72 k-points, further k-points of its own for the field's response, spin-polarised): 13 s on one H100 GPU.", "PBEsol+U single point with Berry-phase polarisation, 9 runs (20 atoms, 100 k-points, spin-polarised): 24 to 48 s each on 16 vCPUs (Intel Xeon), summing to 5.3 min.", "Together these used 22 vCPU-hours and 56 s of an H100."]}}